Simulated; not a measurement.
{"material": "amorphous Ge₃₂As₁₃Se₅₅", "family": "infrared chalcogenide glasses", "design": {"base": "Se", "second": "Ge", "second_percent": 32, "third": "As", "third_percent": 13, "fourth": null, "fourth_percent": 0}, "nominal_atomic_percent": {"As": 13.0, "Ge": 32.0, "Se": 55.0}, "method": "One cell of this glass, which learned potentials quenched from the melt and DFT then relaxed. One cell's values scatter about the glass's. The melts were cooled under a load, which was chosen to bring six trial glasses near their measured densities. So fast a quench leaves more disorder than a real glass has, and the composition may really crystallise or unmix. VASP then calculated the cells in r²SCAN+rVV10 at one k-point, without spin. A cell counts as relaxed if no force is over 0.15 eV/Å. A learned potential proposes how the ions follow a strain or a field, and directions in which it slides are pinned. That can leave one cell's modulus a fifth too high. The moduli are Voigt's averages, an upper bound. Neighbours are counted within 0.4 Å of the sum of their covalent radii but not across four-membered rings, and their means are over the atoms. The mean bond length averages each kind of bond's median. The formation energy is from the elements' crystals and molecules, whose runs had their own cutoff and k-meshes, with no correction. The electrons' responses are plain r²SCAN's. The spectrum is of independent electrons on a finer mesh, with the empty bands raised by HSE06's shift. Tauc's line is fitted where α is 100,000 to 400,000 per cm. The index is at 1550 nm, from that spectrum alone. The index leaves out the defects' absorption, below the Tauc gap or under 0.25 eV in r²SCAN. A nearly gapless cell's index can be a fifth from the others'.", "check_against_measurements": {"summary": "Against measurements on chalcogenide films and glasses, this method's mean error, and its root-mean-square error in a change, were: density 3% low and 4% (32 cases, and 1 with no value); Young's modulus 14% low and 20% (32 cases); index 7% high and 11% (18 cases); dielectric constant κ 4% high and 24% (8 cases, and 2 with no value); Tauc gap 22% low and 29% (27 cases). Over amorphous materials of all sorts, they were 1% high and 2% for 50 bond lengths, and 1% high and 13% for 53 coordination numbers. Between like materials the Tauc gap did no better than predicting no change. There were too few cases to judge dielectric constant κ. No formation energy or thermal conductivity was compared.", "properties": {"density": {"bar": "met", "least_change_taken_as_resolved": "10%"}, "Young's modulus": {"bar": "missed, with an error in a change of 20%, against a bar of 13% and 44% for predicting no change", "least_change_taken_as_resolved": "22%"}, "refractive index": {"bar": "missed, with an error in a change of 11%, against a bar of 3.5% and 22% for predicting no change", "least_change_taken_as_resolved": "13%"}, "mean bond length": {"bar": "missed, with an error in a change of 2.7% among films, against a bar of 2% and 22% for predicting no change", "least_change_taken_as_resolved": "4%"}, "mean coordination number": {"bar": "missed, with an error in a change of 13% (15% among films), against a bar of 10% and 69% for predicting no change", "least_change_taken_as_resolved": "17%"}}, "failed": {"Tauc gap, between like materials": "an error in a change of 29%, against a bar of 9% and 24% for predicting no change"}}, "atoms_in_the_cell": {"As": 14, "Ge": 32, "Se": 56}, "density_g_per_cm3": 4.393, "youngs_modulus_gpa": 17.242, "mean_coordination": 2.765, "mean_bond_length_angstrom": 2.416, "formation_energy_ev_per_atom": -0.138, "bulk_modulus_gpa": 13.808, "shear_modulus_gpa": 6.673, "failures": [], "structure_from_the_learned_potential": {"cubic_cell_side_angstrom": 14.256, "positions_angstrom": {"As": [[1.089, 0.358, 9.129], [11.778, 6.976, 2.286], [8.398, 12.835, 13.917], [11.776, 8.443, 12.324], [13.551, 1.937, 9.862], [0.684, 9.801, 10.954], [3.652, 13.812, 3.966], [2.925, 10.775, 10.569], [8.612, 5.604, 12.565], [12.099, 5.971, 5.809], [5.813, 3.121, 7.079], [8.705, 0.349, 7.188], [11.701, 1.007, 0.682], [6.217, 0.671, 7.318]], "Ge": [[7.342, 9.881, 4.352], [0.443, 7.014, 0.642], [8.826, 11.884, 1.969], [1.485, 7.542, 11.447], [9.95, 0.75, 3.704], [8.212, 12.967, 5.453], [1.047, 10.248, 13.48], [2.365, 10.947, 5.445], [10.271, 11.752, 5.14], [2.878, 2.692, 1.453], [13.297, 5.365, 9.93], [0.743, 7.661, 4.439], [7.759, 6.449, 3.014], [5.323, 12.961, 12.039], [11.88, 13.367, 12.414], [6.333, 2.617, 13.483], [1.303, 0.058, 3.468], [3.95, 8.322, 3.316], [6.007, 4.077, 10.337], [13.96, 13.732, 5.39], [6.262, 0.511, 9.762], [10.55, 10.585, 12.638], [7.214, 7.754, 9.772], [3.323, 5.801, 3.144], [10.262, 7.079, 13.744], [3.584, 14.164, 6.519], [6.444, 6.406, 13.345], [12.516, 13.48, 7.508], [4.976, 4.005, 3.756], [10.742, 6.781, 8.991], [0.56, 0.547, 14.146], [4.204, 8.719, 10.031]], "Se": [[13.52, 2.487, 0.208], [11.667, 5.416, 0.441], [9.72, 9.501, 4.655], [9.952, 6.424, 6.804], [7.122, 12.671, 10.492], [11.585, 11.959, 0.056], [1.229, 8.74, 2.401], [3.603, 11.484, 3.529], [14.145, 12.587, 8.964], [2.637, 8.548, 5.712], [6.599, 11.427, 6.057], [11.572, 13.171, 3.665], [13.021, 7.459, 8.84], [8.252, 10.489, 13.257], [5.836, 9.049, 8.347], [2.963, 6.764, 9.732], [5.143, 2.338, 2.015], [4.935, 4.691, 12.429], [0.027, 13.581, 12.167], [9.773, 1.945, 5.741], [4.246, 3.374, 8.952], [11.005, 4.841, 10.36], [0.467, 13.141, 1.578], [1.315, 2.409, 3.221], [10.391, 2.413, 2.109], [1.288, 5.389, 4.5], [12.849, 8.237, 5.259], [10.863, 5.373, 3.823], [1.222, 0.919, 6.766], [10.933, 12.011, 10.751], [2.722, 1.397, 13.737], [7.213, 4.305, 4.249], [11.604, 1.061, 8.747], [0.177, 5.636, 12.01], [13.17, 8.971, 14.231], [3.979, 11.128, 12.71], [3.967, 2.845, 5.616], [9.874, 8.33, 1.483], [7.551, 2.299, 10.849], [8.318, 3.936, 14.248], [7.786, 14.047, 3.332], [2.731, 4.994, 0.935], [0.039, 11.335, 5.21], [7.389, 5.52, 9.022], [4.168, 0.417, 10.87], [10.697, 1.144, 12.734], [11.157, 11.544, 7.333], [6.735, 10.633, 2.228], [6.354, 7.775, 4.773], [6.11, 13.516, 14.194], [0.033, 3.791, 8.473], [5.987, 8.328, 11.796], [9.447, 8.568, 9.993], [3.266, 11.852, 7.381], [2.503, 7.999, 13.574], [5.865, 6.977, 1.273]]}}, "structure_relaxed_by_dft": {"cubic_cell_side_angstrom": 14.337, "positions_angstrom": {"As": [[1.022, 0.595, 9.224], [12.11, 6.833, 2.202], [8.298, 12.835, 14.11], [11.843, 8.506, 12.469], [13.512, 2.117, 10.016], [0.718, 9.817, 11.007], [3.528, 13.928, 4.134], [2.932, 10.779, 10.5], [8.454, 6.169, 12.577], [12.559, 5.899, 5.751], [5.792, 3.072, 7.174], [8.635, 0.279, 7.347], [11.455, 1.01, 0.78], [6.073, 0.582, 7.351]], "Ge": [[7.492, 9.846, 4.47], [0.528, 7.2, 0.874], [8.813, 11.948, 2.105], [1.505, 7.578, 11.576], [9.777, 0.77, 3.813], [8.171, 12.937, 5.64], [1.081, 10.299, 13.528], [2.252, 11.09, 5.68], [10.311, 11.881, 5.264], [2.933, 2.717, 1.474], [13.29, 5.569, 9.977], [0.977, 7.873, 4.462], [8.265, 6.121, 3.434], [5.309, 12.947, 12.16], [11.811, 13.49, 12.558], [6.676, 2.759, 13.303], [1.211, 0.15, 3.566], [5.137, 7.842, 2.522], [6.053, 4.203, 10.317], [13.926, 14.025, 5.502], [6.15, 0.469, 9.805], [10.589, 10.62, 12.774], [7.164, 7.788, 9.219], [3.618, 5.831, 3.131], [10.284, 7.163, 13.887], [3.456, 0.036, 6.693], [6.272, 6.99, 13.625], [12.529, 13.722, 7.611], [5.097, 3.889, 3.748], [10.791, 6.877, 8.726], [0.355, 0.617, 0.07], [4.211, 8.729, 9.797]], "Se": [[13.325, 2.485, 0.582], [11.702, 5.391, 0.306], [9.881, 9.607, 4.746], [10.277, 6.12, 6.535], [7.15, 12.804, 10.636], [11.572, 12.052, 0.106], [1.391, 8.982, 2.434], [3.529, 11.608, 3.754], [14.205, 12.875, 9.069], [2.358, 8.779, 6.166], [6.684, 11.258, 6.265], [11.508, 13.374, 3.736], [13.066, 7.609, 8.752], [8.32, 10.449, 13.465], [5.4, 8.415, 7.729], [2.985, 6.707, 9.955], [5.15, 2.167, 2.062], [5.216, 4.777, 12.484], [14.185, 13.847, 12.344], [9.782, 1.86, 5.914], [4.234, 3.442, 9.027], [10.977, 5.122, 10.35], [0.427, 13.227, 1.694], [1.352, 2.516, 3.247], [9.888, 2.336, 2.028], [1.573, 5.6, 4.5], [12.994, 8.172, 5.014], [11.71, 4.967, 3.684], [1.094, 1.207, 6.869], [10.943, 12.086, 10.889], [2.48, 1.492, 13.832], [7.32, 4.036, 4.498], [11.588, 1.181, 8.933], [14.335, 5.814, 12.1], [13.263, 9.111, 0.011], [4.093, 10.95, 12.624], [3.948, 2.94, 5.667], [10.081, 8.224, 1.685], [7.538, 2.305, 10.676], [8.7, 4.052, 13.703], [7.66, 14.014, 3.521], [2.916, 5.025, 0.933], [14.326, 11.626, 5.204], [7.582, 5.458, 8.968], [4.124, 0.36, 11.026], [10.601, 1.193, 12.862], [11.247, 11.715, 7.428], [6.748, 10.633, 2.398], [6.531, 7.662, 4.733], [5.963, 13.276, 0.083], [14.305, 3.922, 8.593], [6.204, 8.712, 11.167], [9.373, 8.738, 9.245], [3.211, 12.099, 7.548], [2.505, 8.065, 13.706], [6.497, 5.925, 1.596]]}}, "run_times": ["melt and quench on a learned NEP in LAMMPS, and an anneal on PET-MAD-S 1.6, 6 runs (96 to 102 atoms): 1,126 to 1,369 s each on 4 vCPUs (AMD EPYC).", "r²SCAN+rVV10 relaxation in VASP, 6 runs (96 to 102 atoms): 844 to 1,721 s each on 16 vCPUs (AMD EPYC, Intel Xeon).", "r²SCAN response to a field in VASP, 4 runs (96 to 102 atoms): 1,844 to 3,014 s each on 16 vCPUs (AMD EPYC, Intel Xeon).", "r²SCAN+rVV10 force constants in VASP, 4 runs (96 to 102 atoms): 471 to 736 s each on 16 vCPUs (AMD EPYC, Intel Xeon).", "r²SCAN+rVV10 elastic constants in VASP, 6 runs (96 to 102 atoms): 709 to 1,121 s each on 16 vCPUs (AMD EPYC, Intel Xeon).", "HSE06 levels in VASP, 4 runs (96 to 102 atoms): 164 to 287 s each on 16 vCPUs (AMD EPYC, Intel Xeon).", "r²SCAN optical spectrum in VASP, 4 runs (96 to 102 atoms): 317 to 739 s each on 16 vCPUs (AMD EPYC, Intel Xeon)."]}